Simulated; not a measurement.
{"property": "binding energies and charge levels of a defect pair", "host": "3C-SiC", "formula": "SiC", "space_group": "F-43m", "defect": "N on a site of C next to an interstitial H", "symbol": "N_C–H_i", "method": "The defects' values and the gaps are calculated by DFT, and not measured. The main ones are the hybrid HSE06's, with r²SCAN's beside them where those were obtained. The program is the DFT code, a plane-wave PAW code, at 420 eV, with one mean-value k-point in each supercell. In every functional the cell is held at r²SCAN's lattice, and the host's sites and the distances between them are r²SCAN's. At each charge r²SCAN relaxed many starts in the small cell (sites, bonds made or broken, spins and random moves), and the best of those in the main cell. HSE06 then relaxed the best few at the charges that might be stable, with further starts where a carrier might settle on one atom. In the main cell the lowest states' energies add r²SCAN's change from that k-point to a 2×2×2 mesh. Charged cells have Kumagai and Oba's correction (Phys. Rev. B 89, 195205), by our own code, with the static permittivity. Band edges are the perfect crystal's in the same functional, a hybrid's from a coarse mesh plus r²SCAN's change to a fine one, and they aren't shifted to the measured gap. As a check of the size, r²SCAN's lowest structures were relaxed again in the large cell. There is no spin–orbit coupling, dispersion term or vibrational energy. Each run's spin is collinear and fixed. Open shells with no net spin were tried only on dangling bonds in a covalent crystal, or where some moments had turned over by themselves. Holes on separate anions were mostly tried only with parallel spins, so their net spin is undecided.", "known_error": "Against 60 measured levels of pairs, most of them in Si and none a deep one in an oxide, this method's HSE06 missed by 0.09 eV on average and by at most 0.42, so close levels or spins may be in the wrong order, and 14 of the 60 came out metastable or at or beyond a band's edge. Against 18 measured binding energies HSE06 missed by 0.21 eV on average and by at most 0.74, nearly always binding too strongly. Other functionals' values weren't checked against measurements. Levels in wide-gap oxides and nitrides are probably less sure, since they move with the share of exact exchange. The large cell moved about 95% of r²SCAN's levels and bindings by 0.09 eV or less, though it tends to move a layered host's further. Searching 61 defects again, with three times the random moves, found a lower state in HSE06 for 5 of them, by 0.2 to 0.5 eV, and at 7 of 183 stable charges.", "definitions": "The two parts are nearest neighbours of their kinds of site, and an interstitial lies beside its partner or on an atom beside it. A binding energy is the separate parts' energy less the pair's, so it's positive where they attract. At a fixed charge the parts share it in the cheapest way that their counted states allow, which may leave a hole (h⁺) or an electron (e⁻) to the crystal. At a given Fermi level each has its own stable charge, and electrons come and go at that level. A neutral defect is the lowest of its neutral state and its charged ones with their carriers given to the crystal, at the band's edge or self-trapped. Each charge has the lowest sites, shape and spin that were found for it, so a level may join states on unlike sites. Levels are thermodynamic. Stable charges, structures and unlabelled values are HSE06's. A level at or just beyond an edge is of a localised state, and may lie inside the real gap, above all where HSE06's is too narrow. Another functional's values are for the same charges, from its own valence band, and may lie outside its own gap. They're left out where no such state was obtained in it, or its lowest isn't counted. A state isn't counted if a carrier has over 30% of its weight spread on the far half of the atoms, so shallow, hydrogen-like levels are missing, and such a donor or acceptor shows as charged across the gap. Nor is one in which the host breaks down at an extreme charge, by joining its anions with more holes than the parts bring or by further atoms leaving their sites, though most that have a milder charge's shape do count, as do most pairs with v_O at +2. Such states weren't searched in full. A state's energy is its cell's less the perfect cell's, with its electrons exchanged at the valence band's top and no reservoir for its atoms. Its nearest atoms are in Å from its middle. An atom's moment is the spin in its share of the cell, which can be a neighbour's dangling bond's. A small v is a vacancy.", "notes_with_values_in_HSE06_unless_they_name_another_method": [], "band_gap_eV": {"HSE06": 2.23, "r2SCAN": 1.71}, "binding_energies": {"at_fixed_charge": [{"reaction": "N_C(+1) + H_i(+1) → N_C–H_i(+2)", "binding_eV": {"HSE06": -0.43, "r2SCAN": -0.42, "r2SCAN_in_the_large_cell": -0.43}}, {"reaction": "N_C(+1) + H_i(-1) → N_C–H_i(0)", "binding_eV": {"HSE06": 0.66, "r2SCAN": 0.64, "r2SCAN_in_the_large_cell": 0.65}}], "by_fermi_level_in_HSE06": [{"fermi_level": "the valence band's top", "reaction": "N_C(+1) + H_i(+1) → N_C–H_i(+2)", "binding_eV": {"HSE06": -0.43}}, {"fermi_level": "mid-gap", "reaction": "N_C(+1) + H_i(+1) → N_C–H_i(+2)", "binding_eV": {"HSE06": -0.43}}, {"fermi_level": "the conduction band's bottom", "reaction": "N_C(+1) + H_i(-1) → N_C–H_i(0)", "binding_eV": {"HSE06": 0.66}}], "between_neutral_defects_in_HSE06": {"binding_eV": {"HSE06": 1.63}, "with_their_carriers_in_the_crystal": ["N_C(+1)", "H_i(+1)"]}}, "stable_charges_in_HSE06": [2, 0], "charge_transition_levels": [{"transition": "(+2/0)", "above_valence_band_eV": {"HSE06": 1.2, "r2SCAN": 0.76, "r2SCAN_in_the_large_cell": 0.76}, "below_conduction_band_in_HSE06_eV": 1.03}], "levels_of_metastable_charges_between": [{"transition": "(+2/+1)", "above_valence_band_eV": {"HSE06": 1.93, "r2SCAN": 1.43}, "below_conduction_band_in_HSE06_eV": 0.3}, {"transition": "(+1/0)", "above_valence_band_eV": {"HSE06": 0.47, "r2SCAN": 0.09}, "below_conduction_band_in_HSE06_eV": 1.76}], "parts_alone": {"N_C": {"stable_charges_in_HSE06": [1], "charge_transition_levels": []}, "H_i": {"stable_charges_in_HSE06": [1, -1], "charge_transition_levels": [{"transition": "(+1/-1)", "above_valence_band_eV": {"HSE06": 1.74, "r2SCAN": 1.29, "r2SCAN_in_the_large_cell": 1.29}, "below_conduction_band_in_HSE06_eV": 0.49}], "levels_of_metastable_charges_between": [{"transition": "(0/-1)", "above_valence_band_eV": {"HSE06": 1.11, "r2SCAN": 0.77}, "below_conduction_band_in_HSE06_eV": 1.12}]}}, "states": [{"method": "HSE06, with r²SCAN's change to the finer mesh in its energy", "charge": 2, "stable_for_fermi_levels_eV": [0.0, 1.2], "net_spin_μB": 0, "structure": "One N lies on a 4-fold site of C, with 4 Si at 1.89 to 1.92 Å. One H lies between the sites, with 1 C at 1.11 Å. Those two atoms are 2.55 Å apart.", "energy_eV": {"HSE06": -150.483}, "of_which_Kumagai_Oba_correction_eV": 0.615, "nearest_atoms": ["N -0.47 -0.85 -0.83", "H 0.47 0.85 0.83", "C -0.45 1.27 1.29", "Si 0.66 2.55 0.18", "Si 0.66 0.17 2.56", "Si -1.61 0.21 0.23", "Si 0.64 0.26 -1.95", "Si 0.64 -1.96 0.27", "Si -1.57 -1.96 -1.95", "C 1.70 1.33 -0.83", "C 1.70 -0.84 1.34", "Si 2.83 0.25 0.26"], "next_state_found": {"method": "HSE06", "higher_by_eV": {"HSE06": 0.53}, "net_spin_μB": 0, "structure": "One N lies 0.34 Å from a 4-fold site of C, with 1 H at 1.01 Å and 3 Si at 1.89 Å. One H lies between the sites, with 1 N at 1.01 Å and 1 Si at 1.82 Å. Those two atoms are 1.01 Å apart."}}, {"method": "HSE06, with r²SCAN's change to the finer mesh in its energy", "charge": 1, "stable_for_fermi_levels_eV": null, "net_spin_μB": 1, "structure": "One N lies 0.33 Å from a 4-fold site of C, with 1 H at 1.02 Å and 3 Si at 1.88 Å. One H lies between the sites, with 1 N at 1.02 Å and 1 Si at 1.87 Å. Those two atoms are 1.02 Å apart. Its largest moments, in μB, are 0.29 on Si.", "energy_eV": {"HSE06": -148.557}, "of_which_Kumagai_Oba_correction_eV": 0.172}, {"method": "HSE06, with r²SCAN's change to the finer mesh in its energy", "charge": 0, "stable_for_fermi_levels_eV": [1.2, 2.23], "net_spin_μB": 0, "structure": "One N lies on a 4-fold site of C, with 4 Si at 1.85 to 1.93 Å and 1 H at 2.15 Å. One H lies between the sites, with 4 Si at 1.71 to 1.94 Å. Those two atoms are 2.15 Å apart.", "energy_eV": {"HSE06": -148.088}, "of_which_Kumagai_Oba_correction_eV": 0, "nearest_atoms": ["N 1.07 0.00 0.00", "H -1.07 0.00 0.00", "Si -0.19 1.03 1.03", "Si -0.19 -1.03 -1.03", "Si 2.09 -1.10 1.10", "Si 2.09 1.10 -1.10", "Si -2.28 1.08 -1.08", "Si -2.27 -1.08 1.08", "C -1.21 2.23 -0.01", "C -1.21 0.01 -2.23", "C -1.21 -0.01 2.23", "C -1.21 -2.23 0.01", "C -3.40 0.00 0.00"], "next_state_found": {"method": "HSE06, with r²SCAN's change to the finer mesh in its energy", "higher_by_eV": {"HSE06": 0.06}, "net_spin_μB": 0, "structure": "One H lies between the sites, with 4 Si at 1.63 to 1.86 Å. One N lies on a 4-fold site of C, with 4 Si at 1.87 to 2.16 Å. Those two atoms are 3.78 Å apart."}}], "search": {"charges_tried": [-2, -1, 0, 1, 2, 3, 4], "r2SCAN_relaxations_in_the_small_cell": 309, "r2SCAN_relaxations_in_the_main_cell": 21, "HSE06_relaxations": 8}, "host_crystal": {"lattice": "relaxed in r²SCAN", "primitive_cell_Å": ["2.1781 -2.1781 0.0000", "-2.1781 0.0000 -2.1781", "2.1781 2.1781 0.0000"], "atoms_Å": ["Si 0.0000 0.0000 0.0000", "C 1.0891 -1.0891 -1.0891"], "static_permittivity_in_r2SCAN_xx_yy_zz": [9.8, 9.8, 9.8], "supercells": {"small": {"atoms": 90, "nearest_image_Å": 10.2}, "main": {"atoms": 216, "nearest_image_Å": 13.1, "matrix": [[-3, 0, 3], [-3, 0, -3], [-3, -6, -3]], "k_point": [0.23, -0.23, -0.25]}, "large": {"atoms": 512, "nearest_image_Å": 17.4}}}, "run_times": ["search of many r²SCAN relaxations, four at a time, in the small cell, 11 runs (90 to 91 atoms): 448 to 832 s each on 16 vCPUs (AMD EPYC).", "r²SCAN relaxation, in the main cell, 22 runs: 47 to 246 s each on 8 vCPUs (AMD EPYC, Intel Xeon).", "HSE06 band edges, in the primitive cell (2 atoms): 6 s on 32 vCPUs (AMD EPYC).", "r²SCAN band edges, in the primitive cell, 2 runs (2 atoms): 4 to 17 s each on 32 vCPUs (AMD EPYC).", "HSE06 relaxation, in the main cell, 9 runs: 5 to 12 s each on one H100.", "r²SCAN single point, in the main cell on 2×2×2 k-points, 13 runs: 56 to 134 s each on 16 vCPUs (AMD EPYC).", "r²SCAN single point, in the main cell, 6 runs: 34 to 69 s each on 8 vCPUs (AMD EPYC).", "r²SCAN relaxation, in the large cell, 3 runs: 6 s each on one H100."]}